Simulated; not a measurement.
{"formula": "Rb3ScS3", "space_group": "C2/m", "property": "relaxed structure and formation energy", "method": {"name": "r²SCAN+rVV10", "program": "dft"}, "notes": ["A learned potential took the relaxation's first steps, and DFT finished it. No distortion of lower symmetry was looked for, except any that an order of spins or orbitals brings, so the crystal may be unstable against one.", "The hull is built from a list of measured and predicted phases of these elements, in the same method. Most of those were relaxed by a learned potential and then loosely by DFT, which in a few left the potential's cell as it was.", "In our tests the cohesive energies of 22 transition metals missed by 0.4 eV per atom on average, and a compound carries its elements' errors in proportion.", "A label such as Rb1 counts that element's sites, in the structure's order.", "The formation energy is relative to bcc Rb, hcp Sc (ferromagnetic in r²SCAN+rVV10, unlike the real metal; the moments lower that metal by about 40 meV per Sc atom) and orthorhombic S₈.", "Our list of phases has no other structure of this formula, so none was compared.", "The gap in r²SCAN+rVV10 is typically 20 to 30% too narrow, by our tests."], "structure": {"cell": {"a": 8.913, "b": 13.478, "c": 7.936, "beta": 101.42}, "sites": [["Rb", "4g", 0, 0.1787, 0], ["Rb", "4h", 0, 0.2539, 0.5], ["Rb", "4i", 0.3833, 0, 0.1399], ["Sc", "4i", 0.1717, 0, 0.6436], ["S", "4i", 0.0992, 0, 0.3236], ["S", "8j", 0.2006, 0.3549, 0.2268]], "relaxed_in": "r²SCAN+rVV10", "before_relaxation": {"source": "a calculated one, made by putting other elements into a structure from the Materials Project or the Crystallography Open Database and relaxing it with the learned potential PET-OMat", "space_group": "C2/m", "cell": {"a": 8.972, "b": 13.823, "c": 8.093, "beta": 101.78}, "sites": [["Rb", "4g", 0, 0.1823, 0], ["Rb", "4h", 0, 0.2516, 0.5], ["Rb", "4i", 0.3814, 0, 0.1401], ["Sc", "4i", 0.1719, 0, 0.6431], ["S", "4i", 0.0987, 0, 0.3265], ["S", "8j", 0.1991, 0.3573, 0.23]]}}, "values": {"formation_energy_eV_per_atom": -1.69, "energy_above_hull_meV_per_atom": 0, "cohesive_energy_eV_per_atom": 3.97, "band_gap_eV": 2.91, "gap_is_direct": false, "least_direct_gap_eV": 2.94, "density_g_per_cm3": 2.83, "volume_Å3_per_atom": 33.37, "magnetic_order": "none", "dimensions_of_bonding": 3, "is_polar": false, "nearest_neighbours_Å": {"Sc–S": 2.39, "Rb–S": 3.16}, "neighbours": {"Rb1": "6 S (2 at 3.29, 2 at 3.50 and 2 at 3.53 Å)", "Rb2": "6 S (2 at 3.36, 2 at 3.42 and 2 at 3.87 Å) and 2 Sc at 3.83 Å", "Rb3": "5 S (1 at 3.16, 2 at 3.40 and 2 at 3.46 Å) and 1 Rb at 3.33 Å", "Sc": "4 S (2 at 2.39, 1 at 2.48 and 1 at 2.49 Å) [ScS₄ tetrahedron, angles 93 to 116°]", "S1": "2 Sc at 2.48 and 2.49 Å (87° apart) and 5 Rb (1 at 3.16, 2 at 3.50 and 2 at 3.87 Å)", "S2": "1 Sc at 2.39 Å and 6 Rb at 3.29 to 3.53 Å"}, "shortest_distances_of_other_pairs_Å": {"Sc–Sc": 3.44}, "lowest_mixture_of_other_formulas": [{"formula": "RbScS2", "space_group": "R-3m", "share_of_atoms": 0.571, "formation_energy_eV_per_atom": -2.024}, {"formula": "Rb2S", "space_group": "Fm-3m", "share_of_atoms": 0.429, "formation_energy_eV_per_atom": -1.227, "structure_is_from": "the Materials Project"}], "energy_above_that_mixture_meV_per_atom": -7}, "notes_on_the_results": {"notes": ["Through its 4 S, Sc shares an edge with 1 Sc. That count leaves out Rb.", "The relaxed crystal is itself among the listed phases, one from Alexandria.", "No moments survive from a start with parallel spins.", "The band gap is indirect, from the zone-boundary point k = (0, 1, 0) to Γ. The least direct gap lies at Γ. Here k is in the reciprocal axes of the conventional cell."], "on_the_method": {"known_error": "On compounds with a large volume per atom in our tests, it missed measured formation enthalpies by 0.06 eV per atom and volumes by 1.7% on average. Its competing phases and elements may have used any of our builds. Put on one zero, their energies agreed within 0.13 meV per atom in nine of ten, but about one magnetic run in fifty ended in another state."}}, "run_times": {"relaxation_and_ground_state": ["The learned potential PET-MAD, first guess at the structure, which DFT may not use (14 atoms): 14 s on 4 vCPUs (AMD EPYC).", "r²SCAN+rVV10 single point, 2 runs (14 atoms): 4 s (3×3×3 k-mesh, spin-polarised) and 10 s (96 k-points) on 16 vCPUs.", "r²SCAN+rVV10 relaxation (14 atoms, 3×3×3 k-mesh, 5 steps): 9 s on 16 vCPUs (Intel Xeon).", "r²SCAN+rVV10 single point with band energies, 2 runs (14 atoms, 3×3×3 k-mesh): 6 s (bands at 26 k-points) and 15 s (bands at 68 k-points) on 16 vCPUs (Intel Xeon).", "Together these used 13 vCPU-minutes."]}}